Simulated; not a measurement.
{"material": "GaN with La on 16.7% of the cation sites, as a (0001) film at +1% biaxial strain", "series": ["GaN with 8 X on cation sites, in a cell of 48 formula units, as a film at +1% strain: the element X changes", "Wurtzites with 8 La on cation sites, in a cell of 48 formula units, as a film at +1% strain: the host changes", "GaN with n La on cation sites, in a cell of 48 formula units, as a film at +1% strain: the number n changes", "GaN with 8 La on cation sites, in a cell of 48 formula units, as a film: the strain changes"], "method": "Plane-wave PAW DFT in our DFT code, with static nuclei, in a neutral periodic cell of 48 formula units, Ga40La8N48. Structures were searched with the learned potential PET-MAD, which also proposed the steps, and relaxed on r²SCAN+rVV10's forces at the k-point (¼, ¼, ¼). Values in r²SCAN, PBEsol and LDA are each relaxed again in that functional, on its own lattice, and HSE06's are single points on the r²SCAN+rVV10 structures. Energies, gaps and charges are taken on four k-points that include Γ, after a search for lower electronic states, which also tries spin in the main method, and in the others if the gap is narrow. A gap is between the last filled and the first empty level there, a defect's included. The smooth cutoff is centred at 570 eV, or 510 eV in HSE06. The film is a bulk cell with no surfaces, whose plane is held at this strain from the same composition's stress-free wurtzite phase (positive is tensile). Its height is free. The cations are in one fixed quasi-random arrangement. Coordinations are Hoppe's effective ones, with their weighted bond lengths. The layered structure is the wurtzite's own cell, relaxed with each column's mean buckling held at zero, so it needn't be a minimum. Two cells' levels are lined up by the mean electrostatic potential at their N atoms. There is no vibrational, surface or interface energy.", "known_errors": ["The checks against measurements give mean differences, for r²SCAN+rVV10 unless another method is named. Our marks were set beforehand. A value's is in brackets, and changes between compositions or stresses have to be within 50% of their size, with 80% going the right way.", "The lattice constant a, against AlScN and GaScN films: 0.8% off on 13 values (mark 1%); the changes are 31% off; 9 of 9 go the right way. This met our marks.", "The ratio c/a, against AlScN, AlBN, GaScN and ZnMgO films: 0.9% off on 20 values (mark 1.5%); the changes are 33% off; 12 of 12 go the right way. This met our marks.", "The HSE06 gap, against AlScN, AlBN, AlYN and ZnMgO films: 12% off on 13 values (mark 10%); the changes are 39% off; 7 of 8 go the right way. This missed our marks.", "The dopant's share past which rock salt is lower than wurtzite, against where it first appears in films: 33% off on 4 values (mark 25%). This missed our marks. It's 49% against 35 to 40% in AlScN, 37% against 58% in ZnMgO, and 19% against 30% in AlCrN.", "Other dopants weren't checked, nor the effects of vacancies or strain.", "VASP's r²SCAN+rVV10 differs by 1% on 7 energies (of 339 meV per formula unit on average).", "In undoped crystals, on 33 energies (of 350 meV per formula unit on average), the differences from the RPA are 3% for r²SCAN+rVV10, 5% for r²SCAN, 9% for PBEsol, 6% for LDA and 4% for HSE06.", "A doped cell's stress-free phases are searched twice, the second time harder. So a lower form may remain.", "Another quasi-random arrangement of the dopants changed 36 energies between phases by 5% on average, and 27 meV per formula unit at most."], "energy_over_the_wurtzite_phase_meV_per_formula_unit": {"layered hexagonal (held flat)": {"r²SCAN+rVV10": 422.4, "r²SCAN": 412.0, "PBEsol": 396.6, "LDA": 418.4, "HSE06": 421.0, "methods_agree_on_the_sign": "yes"}}, "lowest_of_these": {"r²SCAN+rVV10": "wurtzite", "r²SCAN": "wurtzite", "PBEsol": "wurtzite", "LDA": "wurtzite", "HSE06": "wurtzite"}, "changes": {"from": "GaN with La on 16.7% of the cation sites, as a (0001) film at 0% biaxial strain", "the layered hexagonal (held flat) phase's energy over the wurtzite phase's, in meV per formula unit": {"r²SCAN+rVV10": -26.2, "r²SCAN": -22.2, "PBEsol": -26.6, "LDA": -28.1, "HSE06": -23.3, "methods_agree_on_the_sign": "yes"}, "the wurtzite phase's gap, in eV": {"r²SCAN+rVV10": -0.02, "r²SCAN": -0.02, "PBEsol": -0.02, "LDA": -0.02, "HSE06": -0.02, "methods_agree_on_the_sign": "too close to tell"}, "the wurtzite phase's last filled and first empty levels, in eV": {"HSE06": [-0.04, -0.06]}}, "phases": {"wurtzite": {"search": "PET-MAD relaxed 17 starts, of which 17 kept this phase, and r²SCAN+rVV10 refined 1.", "r²SCAN+rVV10": {"a_A": 3.346, "c_A": 5.293, "c_over_a": 1.582, "mean_u": 0.3831, "least_and_most_buckling_of_a_column_A": [0.14, 0.76], "volume_per_cation_site_A3": 25.66, "by_element": {"Ga": {"coordination": 3.9, "bond_A": 1.974, "bader_charge_e": 1.62}, "La": {"coordination": 4.1, "bond_A": 2.358, "bader_charge_e": 1.86}, "N": {"coordination": 3.5, "bond_A": 1.987, "bader_charge_e": -1.66}}, "mean_stress_in_the_plane_GPa": 3.1}, "r²SCAN": {"a_A": 3.355, "c_A": 5.306}, "PBEsol": {"a_A": 3.349, "c_A": 5.289}, "LDA": {"a_A": 3.318, "c_A": 5.243}, "gap_eV": {"r²SCAN+rVV10": 1.64, "r²SCAN": 1.64, "PBEsol": 1.22, "LDA": 1.36, "HSE06": 2.51}}, "layered hexagonal (held flat)": {"r²SCAN+rVV10": {"a_A": 3.346, "c_A": 5.33, "c_over_a": 1.593, "mean_u": 0.5, "least_and_most_buckling_of_a_column_A": [0.0, 0.0], "volume_per_cation_site_A3": 25.84, "by_element": {"Ga": {"coordination": 3.3, "bond_A": 1.907, "bader_charge_e": 1.62}, "La": {"coordination": 4.1, "bond_A": 2.354, "bader_charge_e": 1.87}, "N": {"coordination": 2.9, "bond_A": 1.91, "bader_charge_e": -1.67}}, "mean_stress_in_the_plane_GPa": -5.8}, "r²SCAN": {"a_A": 3.355, "c_A": 5.422}, "PBEsol": {"a_A": 3.349, "c_A": 5.307}, "LDA": {"a_A": 3.318, "c_A": 5.251}, "gap_eV": {"r²SCAN+rVV10": 1.39, "r²SCAN": 1.38, "PBEsol": 1.0, "LDA": 1.13, "HSE06": 2.23}, "last_filled_and_first_empty_levels'_shifts_from_the_wurtzite_phase_eV": {"HSE06": [0.21, -0.06]}}}, "r²SCAN+rVV10_structure_of_the_wurtzite_phase": {"cell_A": [[10.038, 0.0, 0.0], [0.0, 11.591, 0.0], [0.0, 0.0, 10.586]], "fractional_positions": {"Ga": "0.0029 0.0003 0.9986; 0.1597 0.2465 0.9958; 0.9947 0.1601 0.2447; 0.1615 0.4056 0.2421; 0.9908 0.0000 0.4995; 0.1500 0.2513 0.4951; 0.9952 0.1662 0.7478; 0.1620 0.4069 0.7534; 0.0118 0.5058 0.9949; 0.1572 0.7560 0.0038; 0.0053 0.6776 0.2490; 0.1548 0.9270 0.2463; 0.9928 0.5001 0.5093; 0.1499 0.7611 0.5038; 0.9944 0.6692 0.7500; 0.1523 0.9225 0.7560; 0.3259 0.9989 0.0012; 0.4972 0.2530 0.0067; 0.3262 0.1771 0.2425; 0.5097 0.3964 0.2472; 0.5077 0.2430 0.4899; 0.3259 0.1553 0.7530; 0.3285 0.4882 0.0162; 0.4943 0.7531 0.9981; 0.5043 0.9288 0.2541; 0.5130 0.7562 0.5160; 0.4995 0.9201 0.7520; 0.8315 0.2535 0.9889; 0.6716 0.1575 0.2560; 0.6775 0.9953 0.5011; 0.8329 0.2495 0.5080; 0.6679 0.1604 0.7385; 0.8438 0.4217 0.7543; 0.6640 0.5006 0.0013; 0.8487 0.7512 0.9957; 0.8434 0.9201 0.2564; 0.6792 0.5010 0.5158; 0.8355 0.7484 0.5100; 0.6798 0.6749 0.7564; 0.8438 0.9141 0.7459", "La": "0.3322 0.0085 0.4911; 0.5143 0.3918 0.7518; 0.3242 0.6718 0.2424; 0.3273 0.4859 0.4760; 0.3245 0.6738 0.7499; 0.6703 0.0053 0.9939; 0.8505 0.4098 0.2498; 0.6696 0.6785 0.2495", "N": "0.9967 0.0046 0.1849; 0.1532 0.2451 0.1811; 0.9912 0.1624 0.4358; 0.1194 0.4024 0.4228; 0.9965 0.0069 0.6860; 0.1606 0.2429 0.6867; 0.9958 0.1647 0.9340; 0.1659 0.4101 0.9409; 0.0376 0.5234 0.1756; 0.1447 0.7743 0.1830; 0.9957 0.6629 0.4390; 0.1362 0.9132 0.4283; 0.0068 0.5018 0.6961; 0.1308 0.7698 0.6852; 0.0059 0.6657 0.9341; 0.1637 0.9191 0.9433; 0.3291 0.0086 0.1988; 0.5057 0.2337 0.1899; 0.3265 0.2088 0.4225; 0.5391 0.4021 0.4395; 0.3231 0.9914 0.7106; 0.4924 0.2014 0.6666; 0.3311 0.1675 0.9420; 0.4937 0.4180 0.9666; 0.3364 0.4628 0.2046; 0.4953 0.7846 0.1738; 0.3316 0.6961 0.4808; 0.5280 0.9077 0.4374; 0.3179 0.4796 0.6923; 0.5284 0.7638 0.6972; 0.3259 0.6586 0.9842; 0.4734 0.9079 0.9325; 0.6743 0.9969 0.2137; 0.8284 0.2208 0.1719; 0.6748 0.1607 0.4424; 0.8338 0.4151 0.4706; 0.6749 0.9962 0.6970; 0.8316 0.2522 0.6933; 0.6589 0.2015 0.9180; 0.8405 0.4221 0.9470; 0.6512 0.4882 0.1810; 0.8599 0.7668 0.1787; 0.6702 0.6632 0.4696; 0.8357 0.9106 0.4444; 0.6927 0.5150 0.7007; 0.8382 0.7527 0.6937; 0.6698 0.6708 0.9491; 0.8612 0.9059 0.9279"}}, "run_times": ["one phase's search with PET-MAD, and its r²SCAN+rVV10 relaxations in our DFT code (96 atoms): 172 s on 4 vCPUs (AMD EPYC).", "one phase's search with PET-MAD, and its r²SCAN+rVV10 relaxations in our DFT code (96 atoms): 126 s on 8 vCPUs (AMD EPYC).", "one phase's r²SCAN+rVV10 relaxations in our DFT code as a clamped film, with starts and steps from PET-MAD (96 atoms): 270 s on 8 vCPUs (AMD EPYC).", "one route's r²SCAN+rVV10 relaxations and elastic bands in our DFT code, with starts and steps from PET-MAD (96 atoms): 1,004 s on 8 vCPUs (AMD EPYC).", "r²SCAN+rVV10 single points in our DFT code, with a search for lower electronic states and Bader charges (96 atoms): 906 s on 8 vCPUs (Intel Xeon).", "the phases, bands and saddle relaxed again in r²SCAN, in our DFT code, with steps from PET-MAD (96 atoms): 1,522 s on 8 vCPUs (Intel Xeon).", "r²SCAN single points in our DFT code, with a search for lower electronic states (96 atoms): 148 s on 8 vCPUs (Intel Xeon).", "the phases, bands and saddle relaxed again in PBEsol, in our DFT code, with steps from PET-MAD (96 atoms): 585 s on 8 vCPUs (AMD EPYC).", "PBEsol single points in our DFT code, with a search for lower electronic states (96 atoms): 142 s on 8 vCPUs (Intel Xeon).", "the phases, bands and saddle relaxed again in LDA, in our DFT code, with steps from PET-MAD (96 atoms): 1,055 s on 8 vCPUs (Intel Xeon).", "LDA single points in our DFT code, with a search for lower electronic states (96 atoms): 75 s on 8 vCPUs (Intel Xeon).", "HSE06 single points in our DFT code, with a search for lower electronic states (96 atoms): 1,373 s on 16 vCPUs (Intel Xeon)."]}